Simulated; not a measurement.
{"film": "hydrogenated amorphous silicon carbonitride (SiCN:H) with 39% H", "guest": "Ta", "charge": "0", "method": "Plane-wave PAW DFT in our DFT code, at Γ, in fixed periodic cells with one added atom of the guest. Many starts were proposed by a learned potential, and r²SCAN found every structure here, with a cutoff of 330 eV, coarse grids and a held total spin. Energies are single points at those structures, with a free spin and the program's search for lower electronic states, in r²SCAN, r²SCAN+rVV10 and PBEsol at 570 eV, and in HSE06 and DD-PBE0 at 510 eV. (The cutoffs are smooth, and the program's warnings quote their upper ends, 10% higher.) Another method may prefer another site, spin or path than r²SCAN's. DD-PBE0 is PBE0 with 1/ε∞ of exact exchange, here 0.3. A full shell with a wide gap was tested for a magnetic state only in r²SCAN. There is no spin–orbit coupling, and no thermal or zero-point term. A cell's highest filled and lowest empty Kohn–Sham levels are given where they lie at the guest, shifted for its images, which can put them outside the gap.", "cells": "The film is modelled by 5 periodic cells, with no surface, which were chosen from 12 for a low energy and a wide gap. Each was built from chosen groups, with no dangling bond, by Wooten, Winer and Weaire's bond switching on our own rough springs, at a chosen 1.9 g/cm³, so its chemistry is assumed, and a deposited film has more defects. The learned potential PET-MAD-S 1.6 then relaxed each, with or without a brief anneal, and kept whichever of 50 or more local disturbances lowered it, and r²SCAN+rVV10 relaxed it to zero stress. This record uses 4 of them.", "check_against_measurements": "This film and charge haven't been checked. In the method's main check, which it missed, singly charged ions' barriers in SiO₂ and As₂Se₃ were about a quarter too low. Six looser comparisons were from 56% too low to 31% too high, and four disputed or doubtful measurements were missed by factors of 2 to 9.", "known_errors": "Cells' barriers scatter by a median 21% of their mean. A missed chain leaves a barrier too high, and a missed site too low. Searched twice as hard from another seed, 11 barriers under 2.8 eV moved by a mean of 7% (37% at worst). Higher ones are usually too high: 11 moved by a mean of 12% (39% at worst), mostly downwards. The RPA, at r²SCAN's structures, differed from 113 full shells' barriers by a mean of 4%, and VASP's r²SCAN from 14 barriers by 1%. In cells four times as large, 9 barriers at charge +1 moved by a mean of 1.4%, and 3 other saddles weren't found again. Real films have rarer and deeper traps, and other defects, than a few small cells do.", "film_alone": {"atoms_in_a_cell": {"Si": 36, "N": 22, "C": 28, "H": 54}, "density_g_per_cm3": 1.89, "r²SCAN_permittivity_at_Γ_as_a_median_of_three_cells": {"static": 4.92, "optical": 3.31}, "gap_at_Γ_eV": {"r²SCAN": 4.04, "r²SCAN+rVV10": 3.95, "PBEsol": 3.52, "HSE06": 4.76, "DD-PBE0": 5.89}}, "definitions": "A cell's barrier is the highest top on the lowest chain of hops found that takes the guest from its lowest site to a site at least 10 Å away, and counts from the lowest site. The search, in r²SCAN, pulled the guest from the low sites in many directions, ran elastic bands between some of them, converged the saddles that mattered, and relaxed to both sides of each. The other methods were run only at the first site and r²SCAN's one or two highest tops, so they can miss their own highest. It's that atom's own barrier, with no field and no other defect. The charge is the whole cell's, and the barrier has no correction for its images. The film's strain energy is that of its atoms as they stand, with the guest taken away, over the untouched film. Its lasting change compares the last site with the first, each emptied and relaxed. Two of the film's atoms count as bonded up to 0.33 Å over their covalent radii's sum, unless both are Si, Ge, B or P and they share two or more N, O or C neighbours. A bond is listed as broken or made only if their distance also changes by over 0.5 Å, and a metal's contacts with metals, Si or Ge aren't listed.", "this_charge's_mean_energy_over_the_stablest_at_mid-gap_eV": {"r²SCAN": 0.0, "HSE06": 0.11}, "mean_barrier_eV": {"r²SCAN": 5.19, "r²SCAN+rVV10": 5.18, "PBEsol": 5.01, "HSE06": 5.31, "DD-PBE0": 5.38}, "methods_spread_percent_of_r²SCAN's": 7, "methods_agree_on_the_cells'_order": true, "rates": {"about": "log₁₀ of the rate a second of such a move, from each method's mean barrier, with an assumed prefactor of 10¹³ a second, no field, and the film and the charge unchanged. An error of 0.2 eV is 1.5 powers of ten at 400 °C.", "100 °C": {"r²SCAN": -57.1, "r²SCAN+rVV10": -57.0, "PBEsol": -54.7, "HSE06": -58.7, "DD-PBE0": -59.7, "r²SCAN's_slowest_and_fastest_cells": [-74.1, -37.7]}, "400 °C": {"r²SCAN": -25.9, "r²SCAN+rVV10": -25.8, "PBEsol": -24.5, "HSE06": -26.8, "DD-PBE0": -27.3, "r²SCAN's_slowest_and_fastest_cells": [-35.3, -15.1]}}, "by_cell": {"cell 1": {"search": "233 pulls (88 of them drawing together atoms of the film that had lost a bond) and 17 bands met 200 sites and 11 converged saddles, in 17,266 force calls, of which the last 7,887 gained little or nothing.", "barrier_eV": {"r²SCAN+rVV10": 5.83, "PBEsol": 5.59, "HSE06": 5.94, "DD-PBE0": 6.05}, "r²SCAN": {"lowest_site": {"film's_bonds_changed": {"broken": {"N–H": 1, "C–H": 1}}, "neighbours_Å": "H 1.76, H 1.85, N 2.04, C 2.12, N 2.26, H 2.35", "guest's_Bader_charge_e": 2.0, "cell's_moment_μB": 1.0, "guest's_Hirshfeld_moment_μB": 0.72, "highest_filled_level": {"over_the_film's_valence_edge_eV": 1.99, "share_on_the_guest": 0.49}, "lowest_empty_level": {"over_the_film's_valence_edge_eV": 3.49, "share_on_the_guest": 0.46}, "film's_strain_energy_eV": 9.82, "atoms_within_3.6_Å_of_the_guest_xyz": "H -0.67 -1.53 0.55; H -0.71 1.68 -0.28; N 1.52 -0.49 1.26; C -0.01 -0.01 -2.12; N -2.23 -0.01 -0.40; H -0.39 1.01 2.08; Si -1.79 0.87 -1.87; C -1.30 0.47 2.42; H -2.57 -0.95 -0.55; H -1.05 -0.57 2.61; Si -2.72 0.57 1.18; H 1.79 2.46 0.29; Si 2.83 0.63 1.11; N 2.53 1.87 -0.09; H 2.10 -2.07 -1.43; Si 1.51 -1.55 2.67; Si -0.90 -1.42 -3.11; H -0.50 3.14 1.60; Si 0.88 1.09 -3.30; H 0.41 -2.53 2.52"}, "highest_top": {"distance_from_the_lowest_site_Å": 3.1, "film's_bonds_changed_since_then": {"broken": {"Si–N": 1, "Si–H": 1, "C–H": 1}, "made": {"Si–H": 1, "N–H": 1, "C–H": 1}}, "neighbours_Å": "H 1.74, H 2.01, H 2.11, C 2.28, H 2.55", "guest's_Bader_charge_e": 1.5, "cell's_moment_μB": 1.0, "guest's_Hirshfeld_moment_μB": 1.02, "lowest_empty_level": {"over_the_film's_valence_edge_eV": 1.43, "share_on_the_guest": 0.54}, "film's_strain_energy_eV": 9.14, "atoms_within_3.6_Å_of_the_guest_xyz": "H -0.26 -1.56 0.74; H 1.74 0.91 -0.39; H -1.54 -0.64 1.30; C -0.12 2.24 0.42; H -2.12 -1.05 -0.96; Si 2.41 0.13 0.92; H 0.85 2.57 0.04; C -2.29 -0.06 1.88; Si -1.46 2.51 -0.87; H 1.55 1.84 1.92; H 0.38 -1.92 2.55; N -1.05 1.95 -2.44; C -3.00 1.49 -0.54; H -1.72 1.23 -2.67; H -1.91 0.03 2.89; Si -3.45 -0.26 -0.97"}, "hops": [{"top_eV": 1.55, "neighbours_at_the_top_Å": "H 1.81, H 1.88, C 2.02, N 2.04, N 2.31", "next_site_eV": 0.49, "neighbours_there_Å": "H 1.76, N 2.05, C 2.10, N 2.22, Si 2.89", "guest_moves_Å": 0.6, "film's_largest_move_Å": 1.3, "lesser_sites_passed": 1}, {"top_eV": 2.15, "top_is": "the highest point of a pull or a band, as no saddle converged", "neighbours_at_the_top_Å": "H 1.77, N 2.02, H 2.10, N 2.29", "next_site_eV": 0.0, "neighbours_there_Å": "H 1.74, H 1.77, N 1.98, C 2.20, N 2.35", "guest_moves_Å": 0.4, "film's_largest_move_Å": 4.1}, {"top_eV": 2.36, "neighbours_at_the_top_Å": "H 1.77, H 1.93, N 2.00, H 2.10, N 2.43", "next_site_eV": 1.19, "neighbours_there_Å": "H 1.75, H 1.79, N 1.96, H 2.30, H 2.35, N 2.38", "guest_moves_Å": 0.8, "film's_largest_move_Å": 2.2}, {"top_eV": 4.1, "neighbours_at_the_top_Å": "H 1.78, H 1.95, N 2.07, H 2.30, N 2.34, H 2.47", "next_site_eV": 1.13, "neighbours_there_Å": "H 1.80, H 1.83, N 2.00, C 2.18, N 2.53, H 2.61", "guest_moves_Å": 0.7, "film's_largest_move_Å": 3.6, "lesser_sites_passed": 1}, {"top_is": "the highest point of a pull or a band, as no saddle converged", "neighbours_at_the_top_Å": "H 1.74, H 2.01, H 2.11, C 2.28, H 2.55", "next_site_eV": 1.92, "neighbours_there_Å": "H 1.77, H 1.79, H 2.24, C 2.27, C 2.41, Si 2.43, H 2.55, C 2.57, H 2.60", "guest_moves_Å": 2.7, "film's_largest_move_Å": 3.5, "lesser_sites_passed": 2}, {"top_eV": 4.76, "neighbours_at_the_top_Å": "H 1.75, H 1.98, N 2.22, H 2.24, C 2.94", "next_site_eV": 3.24, "neighbours_there_Å": "H 1.75, H 1.77, H 1.84, H 1.92, H 2.00, N 2.40, N 2.69", "guest_moves_Å": 6.5, "film's_largest_move_Å": 5.7, "lesser_sites_passed": 1}], "film's_bonds_changed_at_the_end": {"broken": {"Si–H": 2, "C–H": 1}, "made": {"Si–H": 1, "N–H": 1, "C–H": 1}}, "lasting_change_in_the_film_eV": 0.78}}, "cell 2": {"search": "19 paths that a learned potential proposed, 554 pulls (207 of them drawing together atoms of the film that had lost a bond) and 26 bands met 420 sites and 90 converged saddles, in 38,254 force calls, of which the last 7,830 gained little or nothing. It had gone on from a lower site that was found after it first ended.", "barrier_eV": {"r²SCAN": 4.75, "r²SCAN+rVV10": 4.74, "PBEsol": 4.7, "HSE06": 5.03, "DD-PBE0": 5.13}, "r²SCAN": {"lowest_site": {"film's_bonds_changed": {"broken": {"Si–N": 2, "Si–C": 2, "C–H": 1}, "made": {"Si–C": 1, "Si–H": 1, "Si–N": 1}}, "neighbours_Å": "N 2.00, N 2.02, C 2.27, C 2.31, N 2.35, Si 2.40", "guest's_Bader_charge_e": 1.92, "cell's_moment_μB": 1.0, "guest's_Hirshfeld_moment_μB": 0.55, "highest_filled_level": {"over_the_film's_valence_edge_eV": 2.6, "share_on_the_guest": 0.44}, "film's_strain_energy_eV": 8.54, "atoms_within_3.6_Å_of_the_guest_xyz": "N -1.74 0.07 1.00; N 0.12 1.98 -0.36; C 0.92 -1.14 1.73; C -0.60 -1.80 -1.31; N 2.30 -0.31 -0.37; Si 0.07 -0.37 -2.38; Si 2.27 -1.74 0.70; H 2.59 -0.52 -1.32; Si 0.13 2.26 -2.03; Si 1.38 0.33 2.74; Si -1.52 0.01 2.70; Si 0.67 2.92 0.95; Si -3.22 -0.01 0.14; C 2.06 1.79 1.71; Si 2.99 1.23 0.16; C -1.07 1.12 -2.87; Si 0.01 -3.26 -0.37; N 1.74 -3.10 -0.26"}, "highest_top": {"distance_from_the_lowest_site_Å": 1.4, "film's_bonds_changed_since_then": {"broken": {"Si–C": 2, "Si–H": 1}, "made": {"Si–Si": 1, "Si–N": 1}}, "neighbours_Å": "H 1.76, C 1.94, N 2.14, Si 2.46, N 2.55, C 2.63, C 2.95, N 2.99", "guest's_Bader_charge_e": 1.97, "cell's_moment_μB": 1.0, "guest's_Hirshfeld_moment_μB": 0.37, "highest_filled_level": {"over_the_film's_valence_edge_eV": 1.09, "share_on_the_guest": 0.19}, "lowest_empty_level": {"over_the_film's_valence_edge_eV": 2.07, "share_on_the_guest": 0.26}, "film's_strain_energy_eV": 13.05, "atoms_within_3.6_Å_of_the_guest_xyz": "H 0.87 -0.52 -1.43; C -1.23 -1.49 0.14; N 1.99 0.15 0.77; Si -1.61 1.86 -0.11; N -0.11 2.49 0.53; H 2.61 -0.06 -0.01; C -0.82 1.73 -1.81; Si 1.82 -1.19 1.97; C 0.45 -0.53 2.86; N 1.25 -2.53 0.98; Si -2.60 -1.24 -0.93; Si -0.49 -2.87 1.03; N -2.23 0.96 2.08; Si 0.27 3.00 -1.16; Si 2.50 1.73 1.44"}, "hops": [{"top_eV": 2.79, "neighbours_at_the_top_Å": "H 1.94, C 2.03, N 2.08, C 2.23, N 2.34, N 2.72", "next_site_eV": 1.39, "neighbours_there_Å": "H 1.84, C 1.95, N 2.09, C 2.26, N 2.27, N 2.49", "guest_moves_Å": 0.6, "film's_largest_move_Å": 1.7, "lesser_sites_passed": 1}, {"top_eV": 4.75, "neighbours_at_the_top_Å": "H 1.76, C 1.94, N 2.14, Si 2.46, N 2.55, C 2.63, C 2.95, N 2.99", "next_site_eV": 0.89, "neighbours_there_Å": "H 1.83, C 2.05, H 2.17, C 2.29, N 2.42, Si 2.48", "guest_moves_Å": 2.1, "film's_largest_move_Å": 2.4, "lesser_sites_passed": 2}, {"top_eV": 2.76, "neighbours_at_the_top_Å": "H 1.78, C 2.10, N 2.13, N 2.30, H 2.40, Si 2.59", "next_site_eV": 1.11, "neighbours_there_Å": "H 1.79, H 1.80, C 2.15, N 2.36, N 2.37, N 2.44, Si 2.57", "guest_moves_Å": 1.7, "film's_largest_move_Å": 2.3, "lesser_sites_passed": 1}, {"top_eV": 4.7, "top_is": "the highest point of a pull or a band, as no saddle converged", "neighbours_at_the_top_Å": "H 1.69, H 1.77, N 2.11, H 2.13, Si 2.54", "next_site_eV": 2.22, "neighbours_there_Å": "H 1.73, H 1.78, H 2.23, H 2.24, N 2.30, N 2.38", "guest_moves_Å": 2.1, "film's_largest_move_Å": 2.3, "lesser_sites_passed": 1}, {"top_eV": 4.64, "neighbours_at_the_top_Å": "H 1.71, H 1.92, H 1.99, N 2.22, Si 2.34, H 2.48, C 2.62, Si 2.77", "next_site_eV": 1.84, "neighbours_there_Å": "H 1.75, H 1.76, H 1.99, N 2.22, C 2.25, N 2.33", "guest_moves_Å": 4.2, "film's_largest_move_Å": 5.8, "lesser_sites_passed": 3}, {"top_eV": 4.59, "top_is": "the highest point of a pull or a band, as no saddle converged", "neighbours_at_the_top_Å": "H 1.73, H 1.73, H 1.94, N 2.18, H 2.20, H 2.37, C 2.84", "next_site_eV": 2.69, "neighbours_there_Å": "H 1.75, H 1.77, H 1.99, C 2.13, N 2.18, H 2.22, N 2.47", "guest_moves_Å": 2.4, "film's_largest_move_Å": 2.9}], "film's_bonds_changed_at_the_end": {"broken": {"Si–C": 1, "Si–H": 2, "Si–N": 1, "C–H": 1}, "made": {"Si–N": 2, "Si–C": 2, "Si–H": 1}}, "lasting_change_in_the_film_eV": -0.87}}, "cell 3": {"search": "568 pulls (221 of them drawing together atoms of the film that had lost a bond) and 21 bands met 387 sites and 24 converged saddles, in 31,249 force calls, of which the last 7,476 gained little or nothing.", "barrier_eV": {"r²SCAN": 3.76, "r²SCAN+rVV10": 3.72, "PBEsol": 3.98, "HSE06": 3.82, "DD-PBE0": 3.81}, "r²SCAN": {"lowest_site": {"film's_bonds_changed": {"broken": {"Si–N": 3}}, "neighbours_Å": "N 1.98, H 2.00, H 2.01, N 2.04, N 2.15, N 2.58", "guest's_Bader_charge_e": 2.05, "cell's_moment_μB": 1.0, "guest's_Hirshfeld_moment_μB": 0.21, "highest_filled_level": {"over_the_film's_valence_edge_eV": 0.92, "share_on_the_guest": 0.25}, "lowest_empty_level": {"over_the_film's_valence_edge_eV": 2.08, "share_on_the_guest": 0.24}, "film's_strain_energy_eV": 11.75, "atoms_within_3.6_Å_of_the_guest_xyz": "N -1.68 -1.05 -0.13; H 0.51 -1.33 1.40; H 1.73 0.92 0.45; N 0.78 0.63 -1.77; N -0.13 1.07 1.87; Si 1.47 -1.96 0.31; N -1.73 0.96 -1.66; H -1.83 -1.96 0.28; H 1.75 0.51 -2.04; Si 1.44 1.67 1.74; H 0.02 -2.59 -1.46; Si -2.82 -0.31 -1.17; Si -0.48 0.90 -2.90; H -2.07 1.90 -1.51; Si -1.52 1.27 2.86; N -2.80 0.26 2.07; H -0.46 -1.67 3.07; H 3.21 1.30 -0.77"}, "highest_top": {"distance_from_the_lowest_site_Å": 4.3, "film's_bonds_changed_since_then": {"broken": {"Si–H": 2}, "made": {"Si–N": 3}}, "neighbours_Å": "H 1.77, H 1.78, H 2.25, H 2.31, Si 2.64", "guest's_Bader_charge_e": 1.3, "cell's_moment_μB": 1.0, "guest's_Hirshfeld_moment_μB": 1.61, "highest_filled_level": {"over_the_film's_valence_edge_eV": 1.39, "share_on_the_guest": 0.63}, "lowest_empty_level": {"over_the_film's_valence_edge_eV": 2.58, "share_on_the_guest": 0.53}, "film's_strain_energy_eV": 7.62, "atoms_within_3.6_Å_of_the_guest_xyz": "H -1.64 0.39 0.55; H 0.50 -1.42 -0.94; H -1.54 -0.07 -1.63; H 0.89 0.79 -1.98; Si 0.80 0.75 2.40; H 1.08 -2.30 1.07; H -0.59 -2.81 0.21; N -1.52 -2.48 0.42; C -2.45 -0.65 -1.93; H -1.89 2.18 -1.37; H 0.06 -1.96 -2.88; N 3.48 -0.54 0.49; Si -2.60 -2.27 -0.98; N -0.52 0.23 3.54; H 1.03 2.99 1.69; H -1.40 0.64 3.25"}, "hops": [{"top_eV": 1.49, "top_is": "a site with next to no barrier beside it", "neighbours_at_the_top_Å": "N 2.00, H 2.07, N 2.09, N 2.23, H 2.25, N 2.36", "next_site_eV": 0.05, "neighbours_there_Å": "H 1.95, N 1.99, N 2.03, H 2.10, N 2.14, N 2.61", "guest_moves_Å": 0.0, "film's_largest_move_Å": 1.6, "lesser_sites_passed": 2}, {"top_eV": 3.59, "neighbours_at_the_top_Å": "H 1.78, H 1.81, H 1.96, N 2.23, Si 2.42, N 2.45, H 2.55", "next_site_eV": 1.14, "neighbours_there_Å": "H 1.78, H 1.78, N 2.23, N 2.33, H 2.42, Si 2.48, Si 2.49", "guest_moves_Å": 2.9, "film's_largest_move_Å": 3.0, "lesser_sites_passed": 8}, {"top_eV": 3.76, "neighbours_at_the_top_Å": "H 1.77, H 1.78, H 2.25, H 2.31, Si 2.64", "next_site_eV": 2.54, "neighbours_there_Å": "H 1.79, H 1.80, H 2.04, N 2.34, N 2.60, Si 2.64, Si 2.68, C 2.95", "guest_moves_Å": 3.1, "film's_largest_move_Å": 3.7}, {"top_eV": 3.58, "neighbours_at_the_top_Å": "H 1.78, H 2.02, N 2.37, H 2.38, Si 2.48", "next_site_eV": 1.61, "neighbours_there_Å": "H 1.77, H 1.78, N 2.25, Si 2.66, Si 2.71, N 2.73, C 2.92", "guest_moves_Å": 0.2, "film's_largest_move_Å": 3.4, "lesser_sites_passed": 1}, {"top_eV": 3.54, "neighbours_at_the_top_Å": "H 1.76, H 1.99, N 2.04, N 2.27, Si 2.43", "next_site_eV": 1.79, "neighbours_there_Å": "N 1.76, H 2.34, N 2.35, Si 2.56, Si 2.70", "guest_moves_Å": 2.7, "film's_largest_move_Å": 2.8, "lesser_sites_passed": 4}, {"top_eV": 3.34, "top_is": "the highest point of a pull or a band, as no saddle converged", "neighbours_at_the_top_Å": "H 1.80, H 1.92, H 2.02, N 2.23, H 2.44, Si 2.63", "next_site_eV": 1.13, "neighbours_there_Å": "H 1.76, H 1.78, H 1.88, H 1.93, H 2.03, C 2.24, N 2.84", "guest_moves_Å": 3.9, "film's_largest_move_Å": 3.2, "lesser_sites_passed": 4}], "film's_bonds_changed_at_the_end": {"broken": {"Si–H": 1, "C–H": 2}, "made": {"Si–N": 3, "C–H": 1}}, "lasting_change_in_the_film_eV": 1.89}}, "cell 4": {"search": "6 paths that a learned potential proposed, 535 pulls (209 of them drawing together atoms of the film that had lost a bond) and 25 bands met 448 sites and 46 converged saddles, in 37,340 force calls, of which the last 3,933 gained little or nothing.", "barrier_eV": {"r²SCAN": 6.45, "r²SCAN+rVV10": 6.43, "PBEsol": 5.77, "HSE06": 6.46, "DD-PBE0": 6.53}, "r²SCAN": {"lowest_site": {"film's_bonds_changed": {"broken": {"Si–C": 1, "Si–H": 1, "N–H": 1, "C–H": 2}, "made": {"Si–H": 2, "C–H": 1}}, "neighbours_Å": "H 1.77, N 2.01, C 2.14, C 2.28, C 2.92", "guest's_Bader_charge_e": 2.02, "cell's_moment_μB": 1.0, "guest's_Hirshfeld_moment_μB": 0.7, "highest_filled_level": {"over_the_film's_valence_edge_eV": 1.26, "share_on_the_guest": 0.53}, "lowest_empty_level": {"over_the_film's_valence_edge_eV": 2.46, "share_on_the_guest": 0.5}, "film's_strain_energy_eV": 7.15, "atoms_within_3.6_Å_of_the_guest_xyz": "H -0.55 -1.53 -0.72; N -0.27 1.76 -0.93; C -1.54 0.21 1.47; C 2.26 -0.20 0.19; H 0.35 -0.88 -2.59; Si -0.17 1.05 2.57; C 1.05 -0.04 -2.65; C 0.90 2.32 1.53; Si 2.36 1.69 0.48; Si 0.15 1.61 -2.61; Si -0.28 3.07 0.24; Si 2.64 -0.44 -1.68; Si -2.71 1.61 0.81; H -2.94 1.37 -0.64; H 0.65 0.03 3.26; H 2.30 2.34 -0.86"}, "highest_top": {"distance_from_the_lowest_site_Å": 10.3, "film's_bonds_changed_since_then": {"broken": {"Si–H": 3, "C–H": 1}, "made": {"Si–H": 1, "N–H": 1, "C–H": 1}}, "neighbours_Å": "H 1.67, H 1.75, H 2.06, N 2.24, H 2.24", "guest's_Bader_charge_e": 1.42, "cell's_moment_μB": 1.0, "guest's_Hirshfeld_moment_μB": 0.74, "highest_filled_level": {"over_the_film's_valence_edge_eV": 1.13, "share_on_the_guest": 0.5}, "lowest_empty_level": {"over_the_film's_valence_edge_eV": 1.94, "share_on_the_guest": 0.39}, "film's_strain_energy_eV": 8.95, "atoms_within_3.6_Å_of_the_guest_xyz": "H 0.31 1.63 -0.14; H 1.34 -1.09 0.28; H -1.79 -0.45 0.92; N 0.08 0.28 -2.22; H -0.40 -0.53 2.14; H 1.09 -1.77 -1.14; H 0.00 -0.76 -2.27; C -1.42 -0.10 1.93; Si 1.95 1.07 1.05; H -1.63 2.13 -0.20; N 2.47 1.30 -0.69; Si 1.90 0.74 -2.23; H 0.60 -2.91 0.80; N 0.71 -2.30 -1.95; C -1.36 2.78 0.64; Si -1.62 1.81 2.26; H -2.69 1.10 -1.88; C 1.47 2.70 1.80"}, "hops": [{"top_eV": 4.21, "top_is": "the highest point of a pull or a band, as no saddle converged", "neighbours_at_the_top_Å": "H 1.96, N 2.18, C 2.20, Si 2.72, C 2.73, C 2.78", "next_site_eV": 2.3, "neighbours_there_Å": "H 1.76, H 2.02, C 2.09, C 2.13, N 2.23", "guest_moves_Å": 0.5, "film's_largest_move_Å": 2.2, "lesser_sites_passed": 1}, {"top_eV": 4.55, "top_is": "the highest point of a pull or a band, as no saddle converged", "neighbours_at_the_top_Å": "H 1.77, C 1.95, N 2.21, H 2.25, Si 2.51", "next_site_eV": 1.26, "neighbours_there_Å": "H 1.77, C 2.10, C 2.24, Si 2.40", "guest_moves_Å": 1.6, "film's_largest_move_Å": 4.0, "lesser_sites_passed": 4}, {"top_eV": 4.71, "top_is": "the highest point of a pull or a band, as no saddle converged", "neighbours_at_the_top_Å": "H 1.78, C 1.96, H 2.09, Si 2.49, C 2.66", "next_site_eV": 3.09, "neighbours_there_Å": "H 1.86, H 1.91, C 2.12, Si 2.40, C 2.44", "guest_moves_Å": 1.8, "film's_largest_move_Å": 2.2, "lesser_sites_passed": 1}, {"top_eV": 5.77, "neighbours_at_the_top_Å": "H 1.79, H 1.91, H 2.01, H 2.32, H 2.33", "next_site_eV": 3.91, "neighbours_there_Å": "H 1.72, H 1.78, H 2.14, H 2.15, N 2.33, C 2.46, Si 2.48, C 2.69, Si 2.79", "guest_moves_Å": 4.3, "film's_largest_move_Å": 5.0, "lesser_sites_passed": 1}, {"top_eV": 5.64, "neighbours_at_the_top_Å": "C 2.15, C 2.20, N 2.30, Si 2.31, C 2.39, N 2.57", "next_site_eV": 4.64, "neighbours_there_Å": "H 1.74, C 2.12, N 2.25, Si 2.37, N 2.38, H 2.38, C 2.69", "guest_moves_Å": 2.2, "film's_largest_move_Å": 1.9, "lesser_sites_passed": 4}, {"top_eV": 6.45, "neighbours_at_the_top_Å": "H 1.67, H 1.75, H 2.06, N 2.24, H 2.24", "next_site_eV": 5.74, "neighbours_there_Å": "H 1.69, H 1.74, H 2.28, H 2.29, N 2.37, H 2.38", "guest_moves_Å": 2.4, "film's_largest_move_Å": 2.5, "lesser_sites_passed": 2}], "film's_bonds_changed_at_the_end": {"broken": {"Si–H": 3, "C–H": 1}, "made": {"Si–H": 1, "N–H": 1, "C–H": 1}}, "lasting_change_in_the_film_eV": 1.02}}}, "doubts": ["Some of these results are doubtful; see the notes after them."], "notes_on_the_results": {"doubts": ["The highest top in cell 1 is the highest point of a pull or a band, as no saddle converged, so it's rough.", "At the highest top in cell 3, in r²SCAN, HSE06 and DD-PBE0, much of the spin lies in the film, away from the guest.", "In cell 3 the guest leaves the film damaged, so a lower way probably exists, which may be a collective one."]}, "run_times": ["further relaxations at one charge, in r²SCAN at the searches' cutoff, in our DFT code, 4 runs (141 atoms): 186 to 211 s each on one H100.", "a stretch of the search for hops, in r²SCAN at the searches' cutoff, in our DFT code, 13 runs (141 atoms): 831 to 4,320 s each on one H100.", "searches for saddles and their ends with a learned potential, and not DFT, 10 runs (141 atoms): 513 to 1,047 s each on one shared H100.", "bands that could complete a lower chain, in r²SCAN at the searches' cutoff, in our DFT code, 3 runs (141 atoms): 84 to 152 s each on one H100.", "single points in r²SCAN, with the search for lower states, in our DFT code, 17 runs (140 to 141 atoms): 87 to 1,148 s each on 8 vCPUs (AMD EPYC 9755, Intel Xeon 6975P-C, Intel Xeon Platinum 8259CL, Intel Xeon Platinum 8488C).", "single points in r²SCAN, then r²SCAN+rVV10, then PBEsol, with the search for lower states, in our DFT code, 10 runs (141 atoms): 173 to 479 s each on 8 vCPUs (AMD EPYC 9755, Intel Xeon 6975P-C).", "single points in HSE06, then DD-PBE0, with the search for lower states, in our DFT code, 10 runs (141 atoms): 26 to 41 s each on one H100.", "relaxations of the film with the guest taken out, in r²SCAN at the searches' cutoff, in our DFT code, 5 runs (140 atoms): 264 to 566 s each on 4 vCPUs (AMD EPYC, AMD EPYC 9755, AMD EPYC 9845).", "saddles from proposed paths, in r²SCAN at the searches' cutoff, in our DFT code, 3 runs (141 atoms): 313 to 880 s each on one H100."]}